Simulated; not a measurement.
{"formula": "K4(H2P2O7)2·H2O", "space_group": "C2/c", "property": "effective masses", "method": {"name": "r²SCAN without spin–orbit coupling or phonons, as the bare bands' conductivity masses, averaged over each edge's carriers at 300 K", "program": "The DFT code and BoltzTraP2 26.3.1", "known_error": "We have no test on bands as narrow as its holes', whose masses depend strongly on the functional, and whose real carriers often hop as small polarons, while in our tests the electrons' masses of 12 semiconductors were 8% off HSE06's."}, "notes": ["A carrier's mass is the harmonic mean over directions.", "The distance to the next band is the least at one k-point, among the states within 0.1 eV of the edge.", "A density-of-states mass gives the effective density of states at 300 K, and can lie under the conductivity mass where a band isn't parabolic.", "Values are capped at 50 mₑ. A heavier mass is only rough, and the interpolation's noise can make it far too light.", "Coordinates of k are in the reciprocal axes of the conventional cell.", "The remaining notes are on the crystal's structure and ground state.", "The gap in r²SCAN is typically 20 to 30% too narrow, by our tests."], "structure": {"cell": {"a": 18.031, "b": 6.925, "c": 14.262, "beta": 121.07}, "sites": [["K", "8f", 0.0164, 0.2233, 0.3961], ["K", "8f", 0.2232, 0.4079, 0.3711], ["H", "8f", 0.0494, 0.4122, 0.7868], ["H", "8f", 0.0911, 0.2983, 0.65], ["H", "8f", 0.1461, 0.2398, 0.9665], ["P", "8f", 0.1409, 0.0937, 0.7846], ["P", "8f", 0.1697, 0.4456, 0.0939], ["O", "4e", 0, 0.5009, 0.25], ["O", "8f", 0.0828, 0.1565, 0.6608], ["O", "8f", 0.1112, 0.4856, 0.1377], ["O", "8f", 0.1142, 0.1009, 0.3003], ["O", "8f", 0.148, 0.2394, 0.0389], ["O", "8f", 0.1444, 0.2548, 0.8581], ["O", "8f", 0.1751, 0.4044, 0.5224], ["O", "8f", 0.2354, 0.0826, 0.7962]], "relaxed_in": "r²SCAN", "starting_structure": "a calculated one from the Materials Project"}, "values": {"electron_mass_mₑ": 0.54, "electron_masses_by_direction_mₑ": {"at 15° from the normal to the bc plane": 0.52, "at 15° from c": 0.55, "along b": 0.56}, "electron_density_of_states_mass_mₑ": 0.54, "effective_density_of_conduction_states_at_300_K_per_cm3": 9.9e+18, "conduction_bottom_at": "Γ", "distance_to_the_next_conduction_band_eV": 0.91, "hole_mass_mₑ": 12, "hole_masses_by_direction_mₑ": {"along c": 7.2, "along b": 9.8, "normal to the bc plane": "over 50"}, "hole_density_of_states_mass_mₑ": 10, "effective_density_of_valence_states_at_300_K_per_cm3": 8.4e+20, "valence_top_at": "near k = (0, 0.5, 0)", "distance_to_the_next_valence_band_eV": 0.0}, "ground_state": {"method": "r²SCAN", "program": "dft", "energy_above_hull_meV_per_atom": 14, "magnetic_order": "none"}, "notes_on_the_results": {"notes": ["Holes, whose edge lies at a point near k = (0, 0.5, 0): 7.20 mₑ along c, 9.76 along b and 120 normal to the bc plane, with a harmonic mean of 12.0. Their density-of-states mass, with all bands and valleys, is 10.3 mₑ. At the edge's own wavevector, the next band lies 0.04 eV lower. Among the states within 0.1 eV of the edge, that vertical distance falls to zero."]}, "run_times": {"this_property": ["r²SCAN single point with band energies, 7 runs (58 atoms, 24 k-points): from 11 s (bands at 1 k-point) to 1.9 min (bands at 320 k-points) on 16 vCPUs (AMD EPYC), summing to 6.8 min.", "BoltzTraP2, band interpolation and Boltzmann transport (58 atoms, 14 bands, 396 irreducible k-points): 15 s on 4 vCPUs (AMD EPYC).", "Together these used 1.8 vCPU-hours."]}}